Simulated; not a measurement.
{"formula": "Cs2SrPbF6", "space_group": "Fm-3m", "property": "Bader charges", "method": {"name": "r²SCAN, with Bader's analysis of the density", "program": "our DFT code", "known_error": "In our tests on over 100 crystals, our DFT code's and VASP's mean charges of an element differed by 0.01 e in the median, and by about 0.3 e at most, in perchlorates, where our DFT code's match a calculation with all the electrons."}, "notes": ["A Bader charge is not an oxidation state: in a salt it's usually smaller, and in an alloy it also counts how the atoms share the space.", "Our own script averages the atoms' charges, and gives any maximum of the density on a bond between two like atoms of a non-metal or metalloid to those atoms.", "The values leave out spin–orbit coupling.", "The remaining notes are on the crystal's structure and ground state.", "Without spin–orbit coupling, the gap in r²SCAN of a halide of Tl or Pb is typically about 10% too narrow.", "With spin–orbit coupling a gap in r²SCAN is usually too narrow, so it needn't be nearer the real one than the gap without."], "structure": {"cell": {"a": 9.601}, "sites": [["Cs", "8c", 0.25, 0.25, 0.25], ["Sr", "4a", 0, 0, 0], ["Pb", "4b", 0.5, 0.5, 0.5], ["F", "24e", 0.2477, 0, 0]], "relaxed_in": "r²SCAN", "starting_structure": "a calculated one from the Alexandria database"}, "values": {"mean_charges_e": {"Cs": 0.92, "Sr": 1.69, "Pb": 1.58, "F": -0.85}, "mean_basin_volumes_Å3": {"Cs": 37.6, "Sr": 16.5, "Pb": 20.9, "F": 18.1}}, "ground_state": {"method": "r²SCAN", "program": "our DFT code", "energy_above_hull_meV_per_atom": 18, "magnetic_order": "none"}, "run_times": {"this_property": ["Our DFT code, r²SCAN single point with Bader charges (10 atoms, 6×6×6 k-mesh): 11 s on 4 vCPUs (Intel Xeon)."]}}